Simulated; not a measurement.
{"subject": "A step of wet etching: the Si–H bond of SiH(SiH₃)₂–H, attacked in water by H₂O₂, as an oxidant, with 1 further water molecule", "context": "The cluster is a free molecule that stands for one site of silicon, with no lattice to hold it. The etchant is met in peroxide baths. Clusters and etchants are crossed systematically, so this needn't be a workable etch, and one step's rate isn't a film's etch rate.", "cluster_smiles": "[SiH3][SiH:1]([SiH3])[H:2]", "etchant_smiles": "[OH:3][OH:4]", "numbered_atoms": "1 is the centre, 2 leaves it, and 3 or an atom like it attacks, and parts from 4. Protons on N, O, S and halogens are free to move, so the names are of the starting forms.", "total_charge": 0, "method": {"search": "A learned potential (OrbMol-v2), with a correction for the solvent that we fitted to DFT, searched at random for the complexes, intermediates and saddles, with protons passing directly or by way of the other molecules. It kept only paths on which the named etchant breaks the named bond, though a water may bind the centre too, and which leave the cluster's other bonds whole. So an attack by another of the molecules, on another bond or on a capping group may be faster. Most of that search ran on a quicker network that we taught to copy the potential, which then refined the lowest. A further search sought only a 1,2-shift, in which the oxidant's O binds one end of the bond, and the other end moves on to it as the oxidant splits. All structures are closed shells, so no path by way of radicals, or of the solid's own electrons and holes, was searched.", "structures_and_vibrations": "B3LYP-D4 in PySCF, in a C-PCM continuum of water with SMD's radii (but at least 2 Å for metals), then converged the lowest candidates, followed each saddle downhill to both its ends by relaxations in short steps, and gave the vibrations, by differences of its forces. Its basis is def2-SVP on H to F, and def2-TZVP on heavier atoms without the main groups' f functions, with diffuse functions on N, chalcogens and halogens. Every structure, vibration and energy here is from DFT or beyond. ", "energies": "Final energies are single points by PySCF, in the def2-TZVPD basis with density fitting, in SMD's continuum of water at 25 °C, with SMD18's radii for Br and I and at least 2 Å for each metal. Elements past Kr have def2's scalar-relativistic core potentials, and there is no other relativity, no spin–orbit coupling and no counterpoise correction. The second continuum is C-PCM, with 1.2 times the van der Waals radii (1.32 Å for H, and at least 2.4 Å for metals) and no surface tensions. The values in a vacuum are on the same structures. There most ions with two or more negative charges don't bind their last electrons, which only the basis holds in. CCSD(T) is a composite estimate of its basis limit in a vacuum, with ωB97M-V's solvation energy added: Hartree–Fock in quadruple zeta, MP2's correlation extrapolated from triple and quadruple zeta (both by PySCF), and Psi4's DLPNO-CCSD(T) less its local MP2 in triple zeta, with its normal cut-offs, but for a tight one on pairs and looser ones on triples. The bases are jun-cc-pV(n+d)Z for H, B to F and Al to Cl, cc-pwCVnZ for the d block, and aug-cc-pwCVnZ less its highest diffuse shell for the heavier p block, with core potentials from Cu on. The d block's outer cores and the heavier p block's d shells are correlated, and other cores are frozen. On 14 small reactions of ours, the local approximation was 0.014 eV (0.6% of their mean size) from canonical CCSD(T) on average, and at most 0.04 eV (3%), and bound every complex a little too weakly.", "charges_and_bond_orders": "Charges, Wiberg's bond orders (both in intrinsic atomic orbitals) and frontier levels are ωB97M-V's in SMD. Atoms are numbered by their lines in that point's own structure, and angles are in degrees.", "free_energies": "A free energy adds to each method's energy the zero-point and thermal terms of a rigid rotor and harmonic oscillator, with Grimme's free-rotor entropy for soft modes, at 1 mol/L. Each state is the lowest arrangement that was found for it, with no symmetry number or entropy of conformers, so values are for one bond. Changes of conformer and of hydrogen bonds, the moves of protons away from an intermediate's centre or within the reactants' and products' complexes, and a metal's uptake of water are all taken to be fast.", "barriers_and_rates": "The barrier is the largest rise in free energy along the path, from the separate reactants, their complex, or any intermediate that is reached before that rise's top. B3LYP-D4, with estimated thermal terms, judges which minima off the path are so reached. But where such a minimum seemed deep enough to raise the barrier, and its way in lay within about 30 kJ/mol of that top, ωB97M-V at 25 °C settles it for all methods. Every method's barrier is along the path that is lowest by ωB97M-V, which needn't be its own lowest. Rates are Eyring's, with no tunnelling or recrossing. The continuum is that of pure water at 25 °C at every temperature, which is a rough stand-in for a hot or concentrated bath, and its own entropy is counted in the energy. Bringing molecules together costs a gas's entropy here, so a barrier from the separate reactants probably grows too fast with temperature, by roughly 15 kJ/mol in 100 K, and these rates give no reliable activation energy."}, "known_errors": "These calculations missed their check against measurements, in every method. On 31 measured rates of molecules in water, ωB97M-V's barriers are 13 kJ/mol (17%) off on average, which is over a hundredfold in rate. It orders 49 of 53 clearly different pairs of molecules' rates rightly, but its differences are about as far off as the measured ones are large. Against 19 etch rates of Si, Ge and their compounds, each taken as one site's barrier, it's 27 kJ/mol (30%) off, and orders only 16 of 21 clear pairs rightly, so it doesn't predict selectivities. Its 22 activation energies are 30 kJ/mol (51%) too low on average. No molecule tested an oxidation, fluoride's attack on Si, or any bond of Si or Ge but Si–O, and nothing tested HfO₂, ZrO₂, a low-k film or any III–V compound but AlN. For Si–Si and Si–H bonds, ωB97M-V's barriers are 4 kJ/mol (5%) off on average against five etch rates of silicon, in baths with no oxidant. In our oxidations by peroxides, ωB97M-V is on average 14 kJ/mol (about 12% of the barrier) above CCSD(T) at 100 highest saddles whose O–O is over 1.7 Å, by up to 49, but on average level with it at 292 shorter ones. So a barrier with a long O–O is probably too high, and its choice between two mechanisms with unlike O–O lengths is unreliable. The products' complex is the lowest oxidised form that was found, which may lie further steps beyond the last saddle. In our own tests, three new searches in place of the one, with an earlier and less thorough way of following them up, moved 102 barriers by 4 kJ/mol (6%) on average, 13 of them by over 10, and by at most 26. Converging and vibrating the structures again in a triple-zeta basis on every atom moved 21 smaller cases' barriers by 1.2 kJ/mol (1.4%) on average, and by at most 4. The forces leave out the grid's response. Adding it, on a finer grid, moved 34 structures' free energies by 0.3 kJ/mol on average (0.4% of a typical barrier), and by at most 3.", "separate_reactants": {"about": "The zero of every level is the cluster alone at 1 mol/L, and the etchant together with its waters at 1 mol/L, each in the continuum.", "cluster": {"centre": "Si2", "centre's_charge": 0.2, "centre's_neighbours": [{"atoms": "Si2–H7", "group": "H, which leaves", "length_ang": 1.489, "bond_order": 0.96, "charge": -0.11}, {"atoms": "Si2–Si1", "group": "SiH₃", "length_ang": 2.347, "bond_order": 1.01, "charge": 0.4, "angle_from_the_leaving_atom": 110}, {"atoms": "Si2–Si3", "group": "SiH₃", "length_ang": 2.348, "bond_order": 1.01, "charge": 0.4, "angle_from_the_leaving_atom": 110}, {"atoms": "Si2–H8", "group": "H", "length_ang": 1.489, "bond_order": 0.96, "charge": -0.11, "angle_from_the_leaving_atom": 108}], "highest_filled_eV": -9.796, "lowest_empty_eV": 1.121}, "etchant_with_its_waters": {"molecules": "H₂O₂ + H₂O", "highest_filled_eV": -10.835}}, "mechanism": "oxidation in several steps", "lowest_path_found": [{"point": "the reactants' complex", "molecules": "Si₃H₈ + H₂O₂ + H₂O", "free_energy_at_25_C_kJ_per_mol": {"ωB97M-V": 30.5, "PBE0-D3(BJ)": 29.5, "r²SCAN-D4": 30.8, "LC-ωPBE-D3(BJ)": 31.1, "CCSD(T)": 31.6, "ωB97M-V in C-PCM": 35.7}, "energy_without_thermal_terms_by_ωB97M-V_kJ_per_mol": -15.1, "centre": "Si2", "centre's_charge": 0.2, "centre's_neighbours": [{"atoms": "Si2–H4", "group": "H, which leaves", "length_ang": 1.489, "bond_order": 0.95, "charge": -0.12}, {"atoms": "Si2–Si1", "group": "SiH₃", "length_ang": 2.347, "bond_order": 1.01, "charge": 0.41, "angle_from_the_leaving_atom": 109}, {"atoms": "Si2–Si3", "group": "SiH₃", "length_ang": 2.347, "bond_order": 1.01, "charge": 0.4, "angle_from_the_leaving_atom": 111}, {"atoms": "Si2–H11", "group": "H", "length_ang": 1.489, "bond_order": 0.96, "charge": -0.11, "angle_from_the_leaving_atom": 107}]}, {"point": "saddle 1", "what": "Between the two ends of its descents, Si2–O5 forms.", "unstable_mode_per_cm": "88i", "that_mode_mostly_changes": ["Si2–O5"], "free_energy_at_25_C_kJ_per_mol": {"ωB97M-V": 139.8, "PBE0-D3(BJ)": 143.1, "r²SCAN-D4": 135.6, "LC-ωPBE-D3(BJ)": 149.5, "CCSD(T)": 152.2, "ωB97M-V in C-PCM": 151.6}, "energy_without_thermal_terms_by_ωB97M-V_kJ_per_mol": 90.2, "centre": "Si2", "centre's_charge": 0.29, "centre's_neighbours": [{"atoms": "Si2–H4", "group": "H, which leaves", "length_ang": 1.531, "bond_order": 0.84, "charge": -0.22}, {"atoms": "Si2–Si1", "group": "SiH₃", "length_ang": 2.342, "bond_order": 1.0, "charge": 0.39, "angle_from_the_leaving_atom": 97}, {"atoms": "Si2–Si3", "group": "SiH₃", "length_ang": 2.349, "bond_order": 0.98, "charge": 0.38, "angle_from_the_leaving_atom": 97}, {"atoms": "Si2–O5", "group": "O(O)", "length_ang": 2.304, "bond_order": 0.16, "charge": -0.61, "hydrogen_bonds_accepted": 0, "angle_from_the_leaving_atom": 175}, {"atoms": "Si2–H11", "group": "H", "length_ang": 1.486, "bond_order": 0.94, "charge": -0.13, "angle_from_the_leaving_atom": 99}], "other_imaginary_modes_counted_as_real_per_cm": ["27i"]}, {"point": "intermediate 1", "what": "an adduct", "molecules": "Si₃H₁₀O₂ + H₂O", "free_energy_at_25_C_kJ_per_mol": {"ωB97M-V": 134.8, "PBE0-D3(BJ)": 135.4, "r²SCAN-D4": 126.7, "LC-ωPBE-D3(BJ)": 143.7, "CCSD(T)": 148.0, "ωB97M-V in C-PCM": 146.6}, "energy_without_thermal_terms_by_ωB97M-V_kJ_per_mol": 85.4, "centre": "Si2", "centre's_charge": 0.34, "centre's_neighbours": [{"atoms": "Si2–H4", "group": "H, which leaves", "length_ang": 1.497, "bond_order": 0.9, "charge": -0.15}, {"atoms": "Si2–Si1", "group": "SiH₃", "length_ang": 2.345, "bond_order": 0.98, "charge": 0.36, "angle_from_the_leaving_atom": 120}, {"atoms": "Si2–Si3", "group": "SiH₃", "length_ang": 2.345, "bond_order": 0.98, "charge": 0.36, "angle_from_the_leaving_atom": 121}, {"atoms": "Si2–O6", "group": "O(O)", "length_ang": 2.072, "bond_order": 0.26, "charge": -0.58, "hydrogen_bonds_accepted": 0, "angle_from_the_leaving_atom": 75}, {"atoms": "Si2–H11", "group": "H", "length_ang": 1.552, "bond_order": 0.8, "charge": -0.25, "angle_from_the_leaving_atom": 96}]}, {"point": "saddle 2", "what": "Between the two ends of its descents, H4–O5 forms, Si2–H4 breaks and O5–O6 breaks.", "unstable_mode_per_cm": "478i", "that_mode_mostly_changes": ["H4–O5", "O5–O6"], "free_energy_at_25_C_kJ_per_mol": {"ωB97M-V": 154.7, "PBE0-D3(BJ)": 145.7, "r²SCAN-D4": 122.2, "LC-ωPBE-D3(BJ)": 174.5, "CCSD(T)": 161.7, "ωB97M-V in C-PCM": 159.5}, "energy_without_thermal_terms_by_ωB97M-V_kJ_per_mol": 112.2, "centre": "Si2", "centre's_charge": 0.48, "centre's_neighbours": [{"atoms": "Si2–H4", "group": "H, which leaves", "length_ang": 1.538, "bond_order": 0.74, "charge": -0.14}, {"atoms": "Si2–Si1", "group": "SiH₃", "length_ang": 2.349, "bond_order": 0.96, "charge": 0.33, "angle_from_the_leaving_atom": 120}, {"atoms": "Si2–Si3", "group": "SiH₃", "length_ang": 2.424, "bond_order": 0.86, "charge": 0.26, "angle_from_the_leaving_atom": 92}, {"atoms": "Si2–O5", "group": "O(O)", "length_ang": 1.88, "bond_order": 0.38, "charge": -0.54, "hydrogen_bonds_accepted": 0, "angle_from_the_leaving_atom": 65}, {"atoms": "Si2–H11", "group": "H", "length_ang": 1.495, "bond_order": 0.9, "charge": -0.17, "angle_from_the_leaving_atom": 124}], "other_changing_bonds": [{"atoms": "H4–O5", "length_ang": 1.871, "bond_order": 0.13}, {"atoms": "O5–O6", "length_ang": 1.61, "bond_order": 0.78}]}, {"point": "the products' complex", "molecules": "Si₃H₈O + 2 H₂O", "free_energy_at_25_C_kJ_per_mol": {"ωB97M-V": -387.0, "PBE0-D3(BJ)": -385.6, "r²SCAN-D4": -386.3, "LC-ωPBE-D3(BJ)": -387.0, "CCSD(T)": -395.5, "ωB97M-V in C-PCM": -382.3}, "energy_without_thermal_terms_by_ωB97M-V_kJ_per_mol": -439.0, "centre": "Si2", "centre's_charge": 0.71, "centre's_neighbours": [{"atoms": "Si2–H4", "group": "H(O), which leaves", "length_ang": 4.325, "bond_order": 0, "charge": 0.41}, {"atoms": "Si2–Si1", "group": "SiH₃", "length_ang": 2.357, "bond_order": 0.95, "charge": 0.34}, {"atoms": "Si2–Si3", "group": "SiH₃", "length_ang": 2.357, "bond_order": 0.95, "charge": 0.34}, {"atoms": "Si2–O5", "group": "OH", "length_ang": 1.66, "bond_order": 0.77, "charge": -0.93, "hydrogen_bonds_accepted": 0}, {"atoms": "Si2–H11", "group": "H", "length_ang": 1.488, "bond_order": 0.93, "charge": -0.14}], "imaginary_modes_counted_as_real_per_cm": ["20i"]}], "barrier": {"at_25_C_kJ_per_mol": {"ωB97M-V": 154.7, "PBE0-D3(BJ)": 145.7, "r²SCAN-D4": 135.6, "LC-ωPBE-D3(BJ)": 174.5, "CCSD(T)": 161.7, "ωB97M-V in C-PCM": 159.5}, "range_over_the_methods_kJ_per_mol": 38.9, "that_range_as_percent_of_ωB97M-V's_barrier": 25, "by_ωB97M-V_it_runs": "from the separate reactants to saddle 2", "its_parts_by_ωB97M-V_kJ_per_mol": {"energy_in_a_vacuum": 152.2, "the_continuum": -40.0, "zero_point_energy": -1.8, "thermal_enthalpy": 0.2, "minus_T_times_entropy": 44.0}, "the_same_rise_by_the_structures'_B3LYP-D4_kJ_per_mol": 152.6}, "rates": [{"celsius": 25, "barrier_by_ωB97M-V_kJ_per_mol": 154.7, "log10_of_the_rate_per_second_with_1_mol_per_L_of_etchant": {"ωB97M-V": -14.3, "PBE0-D3(BJ)": -12.7, "r²SCAN-D4": -11.0, "LC-ωPBE-D3(BJ)": -17.8, "CCSD(T)": -15.5, "ωB97M-V in C-PCM": -15.2}, "log10_of_the_dilute_rate_constant_from_the_separate_reactants_by_ωB97M-V_L_per_mol_s": -14.3}, {"celsius": 80, "barrier_by_ωB97M-V_kJ_per_mol": 163.3, "log10_of_the_rate_per_second_with_1_mol_per_L_of_etchant": {"ωB97M-V": -11.3, "PBE0-D3(BJ)": -10.0, "r²SCAN-D4": -8.6, "LC-ωPBE-D3(BJ)": -14.2, "CCSD(T)": -12.3, "ωB97M-V in C-PCM": -12.0}}], "another_path": {"mechanism": "oxidation in one step", "points": ["the reactants' complex", {"point": "saddle 3", "what": "Between the two ends of its descents, Si2–O5 forms, H4–O5 forms, Si2–H4 breaks and O5–O6 breaks.", "unstable_mode_per_cm": "478i", "that_mode_mostly_changes": ["H4–O5", "O5–O6"], "free_energy_at_25_C_kJ_per_mol": {"ωB97M-V": 157.6, "PBE0-D3(BJ)": 147.8, "r²SCAN-D4": 126.4, "LC-ωPBE-D3(BJ)": 176.7, "CCSD(T)": 164.8, "ωB97M-V in C-PCM": 165.6}, "energy_without_thermal_terms_by_ωB97M-V_kJ_per_mol": 111.7, "centre": "Si2", "centre's_charge": 0.45, "centre's_neighbours": [{"atoms": "Si2–H4", "group": "H, which leaves", "length_ang": 1.529, "bond_order": 0.76, "charge": -0.12}, {"atoms": "Si2–Si1", "group": "SiH₃", "length_ang": 2.412, "bond_order": 0.88, "charge": 0.28, "angle_from_the_leaving_atom": 94}, {"atoms": "Si2–Si3", "group": "SiH₃", "length_ang": 2.347, "bond_order": 0.97, "charge": 0.34, "angle_from_the_leaving_atom": 121}, {"atoms": "Si2–O5", "group": "O(O)", "length_ang": 1.948, "bond_order": 0.35, "charge": -0.55, "hydrogen_bonds_accepted": 0, "angle_from_the_leaving_atom": 63}, {"atoms": "Si2–H11", "group": "H", "length_ang": 1.493, "bond_order": 0.91, "charge": -0.16, "angle_from_the_leaving_atom": 121}], "other_changing_bonds": [{"atoms": "H4–O5", "length_ang": 1.861, "bond_order": 0.13}, {"atoms": "O5–O6", "length_ang": 1.615, "bond_order": 0.77}], "other_imaginary_modes_counted_as_real_per_cm": ["60i"]}, "the products' complex"], "barrier_at_25_C_kJ_per_mol": {"ωB97M-V": 157.6, "PBE0-D3(BJ)": 147.8, "r²SCAN-D4": 126.4, "LC-ωPBE-D3(BJ)": 176.7, "CCSD(T)": 164.8, "ωB97M-V in C-PCM": 165.6}}, "rival_saddles": [{"between_the_same_states_as": "saddle 3", "point": "saddle 4", "what": "Between the two ends of its descents, Si2–O6 forms, H4–O6 forms, Si2–H4 breaks, O5–O6 breaks, H16 moves from O6 to O7 and H18 moves from O7 to O5.", "unstable_mode_per_cm": "782i", "that_mode_mostly_changes": ["H4–O6", "Si2–H4"], "free_energy_at_25_C_kJ_per_mol": {"ωB97M-V": 189.5, "PBE0-D3(BJ)": 148.1, "r²SCAN-D4": 105.1, "LC-ωPBE-D3(BJ)": 215.6, "CCSD(T)": 141.9, "ωB97M-V in C-PCM": 197.0}, "energy_without_thermal_terms_by_ωB97M-V_kJ_per_mol": 160.4, "centre": "Si2", "centre's_charge": 0.25, "centre's_neighbours": [{"atoms": "Si2–H4", "group": "H, which leaves", "length_ang": 1.67, "bond_order": 0.49, "charge": 0.08}, {"atoms": "Si2–Si1", "group": "SiH₃", "length_ang": 2.349, "bond_order": 0.99, "charge": 0.44, "angle_from_the_leaving_atom": 102}, {"atoms": "Si2–Si3", "group": "SiH₃", "length_ang": 2.346, "bond_order": 0.99, "charge": 0.43, "angle_from_the_leaving_atom": 104}, {"atoms": "Si2–O6", "group": "OH(O)", "length_ang": 2.842, "bond_order": 0.15, "charge": -0.5, "hydrogen_bonds_accepted": 0, "angle_from_the_leaving_atom": 9}, {"atoms": "Si2–H11", "group": "H", "length_ang": 1.486, "bond_order": 0.96, "charge": -0.09, "angle_from_the_leaving_atom": 105}], "other_changing_bonds": [{"atoms": "H4–O6", "length_ang": 1.226, "bond_order": 0.42}, {"atoms": "O5–O6", "length_ang": 1.871, "bond_order": 0.52}]}, {"between_the_same_states_as": "saddle 2", "point": "saddle 5", "what": "Between the two ends of its descents, H4–O6 forms, Si2–H4 breaks and O5–O6 breaks.", "unstable_mode_per_cm": "477i", "that_mode_mostly_changes": ["H4–O6", "O5–O6"], "free_energy_at_25_C_kJ_per_mol": {"ωB97M-V": 154.7, "PBE0-D3(BJ)": 145.3, "r²SCAN-D4": 122.2, "LC-ωPBE-D3(BJ)": 174.2, "CCSD(T)": 161.9, "ωB97M-V in C-PCM": 162.0}, "energy_without_thermal_terms_by_ωB97M-V_kJ_per_mol": 109.1, "centre": "Si2", "centre's_charge": 0.48, "centre's_neighbours": [{"atoms": "Si2–H4", "group": "H, which leaves", "length_ang": 1.537, "bond_order": 0.74, "charge": -0.14}, {"atoms": "Si2–Si1", "group": "SiH₃", "length_ang": 2.35, "bond_order": 0.97, "charge": 0.33, "angle_from_the_leaving_atom": 120}, {"atoms": "Si2–Si3", "group": "SiH₃", "length_ang": 2.424, "bond_order": 0.86, "charge": 0.26, "angle_from_the_leaving_atom": 92}, {"atoms": "Si2–O6", "group": "O(O)", "length_ang": 1.883, "bond_order": 0.38, "charge": -0.54, "hydrogen_bonds_accepted": 0, "angle_from_the_leaving_atom": 65}, {"atoms": "Si2–H11", "group": "H", "length_ang": 1.495, "bond_order": 0.9, "charge": -0.17, "angle_from_the_leaving_atom": 124}], "other_changing_bonds": [{"atoms": "H4–O6", "length_ang": 1.871, "bond_order": 0.13}, {"atoms": "O5–O6", "length_ang": 1.61, "bond_order": 0.78}]}], "net_reaction": {"about": "That bond's reaction with the neutral reagent, between separate molecules in the continuum with no explicit water, each at 1 mol/L but for water, which is pure. The path's own products may differ from these, as by taking up water. Against eight measured equilibria, ωB97M-V's net reactions are 28 kJ/mol (109%) too favourable for the four in which HF replaces a borate's OH, and 6 (47%) off on average for the rest.", "smiles": "OO + [SiH3][SiH2][SiH3] >> O + O[SiH]([SiH3])[SiH3]", "free_energy_at_25_C_kJ_per_mol": {"ωB97M-V": -398.8, "PBE0-D3(BJ)": -393.0, "r²SCAN-D4": -395.1, "LC-ωPBE-D3(BJ)": -399.4, "CCSD(T)": -409.6, "ωB97M-V in C-PCM": -396.2}, "energy_without_thermal_terms_by_ωB97M-V_kJ_per_mol": -415.7}, "starts_in_the_search": 13264, "doubts": ["Some of these results are doubtful; see the notes after them."], "series": ["Si–H, with H or SiH₃ on the centre, in which what changes is the number of SiH₃ groups on the centre", "MH–H with two M′H₃ groups, in which what changes is the elements M and M′", "SiH(SiH₃)₂–H with each etchant"], "structures_ang": {"the separate cluster": ["Si 0.111 -1.782 0.814", "Si -0.860 0.305 0.353", "Si 0.521 1.559 -1.073", "H 0.327 -2.533 -0.451", "H 1.427 -1.596 1.481", "H -0.759 -2.597 1.703", "H -2.189 0.105 -0.289", "H -1.071 1.049 1.626", "H -0.070 2.893 -1.359", "H 0.709 0.839 -2.360", "H 1.854 1.757 -0.445"], "the reactants' complex": ["Si 0.165 -0.887 2.446", "Si 1.533 -0.200 0.667", "Si 0.984 1.982 -0.003", "H 1.375 -1.155 -0.465", "O -0.471 0.149 -2.610", "O -0.152 -1.218 -2.932", "O -2.521 -0.132 -0.880", "H -1.258 -0.889 2.008", "H 0.300 0.050 3.592", "H 0.515 -2.256 2.907", "H 2.961 -0.243 1.090", "H -0.480 2.122 -0.202", "H 1.685 2.360 -1.258", "H 1.399 2.930 1.067", "H -1.224 0.046 -1.966", "H 0.564 -1.426 -2.302", "H -3.144 -0.819 -1.163", "H -2.231 -0.413 0.003"], "saddle 1": ["Si 2.063 0.102 0.144", "Si 0.239 0.355 1.590", "Si -1.117 2.250 1.297", "H 1.030 0.860 2.799", "O -1.117 -0.297 -0.156", "O -0.948 -1.741 -0.395", "O -0.277 -1.972 -2.772", "H 3.188 -0.609 0.819", "H 2.580 1.451 -0.229", "H 1.783 -0.625 -1.123", "H -0.335 -0.881 2.182", "H -2.256 2.235 2.261", "H -0.318 3.474 1.591", "H -1.693 2.419 -0.063", "H -1.831 -2.141 -0.267", "H -0.684 -1.845 -1.426", "H 0.581 -1.528 -2.884", "H -0.887 -1.506 -3.369"], "intermediate 1": ["Si 2.004 -0.277 -0.425", "Si 0.635 0.213 1.415", "Si -0.851 -1.452 2.138", "H 0.520 1.616 1.924", "O -1.373 0.215 -0.803", "O -0.813 1.101 0.228", "O -0.914 1.296 -2.957", "H 1.381 -0.160 -1.774", "H 2.531 -1.668 -0.305", "H 3.194 0.624 -0.429", "H 1.730 -0.232 2.421", "H -1.228 -1.217 3.563", "H -2.125 -1.577 1.376", "H -0.180 -2.784 2.095", "H -1.192 0.709 -1.761", "H -2.336 0.196 -0.636", "H -1.004 2.263 -2.900", "H 0.022 1.135 -3.170"], "saddle 2": ["Si 1.347 0.379 -1.873", "Si -0.293 0.727 -0.228", "Si -0.746 3.050 -0.754", "H -1.755 0.330 -0.494", "O -0.685 -1.081 0.108", "O 0.479 -2.035 0.681", "O -0.445 -2.657 2.939", "H 2.069 -0.921 -1.765", "H 2.371 1.463 -1.841", "H 0.722 0.418 -3.227", "H 0.265 0.967 1.138", "H -1.209 3.264 -2.162", "H -1.824 3.643 0.101", "H 0.435 3.957 -0.583", "H 0.094 -2.339 1.606", "H 0.434 -2.803 0.079", "H 0.084 -3.336 3.390", "H -1.342 -3.026 2.884"], "the products' complex": ["Si 1.714 -1.347 -0.768", "Si -0.547 -0.918 -1.277", "Si -1.887 -1.320 0.619", "H 0.578 3.219 -0.706", "O -0.777 0.607 -1.893", "O -0.146 2.693 -0.334", "O 0.752 1.654 2.051", "H 1.872 -2.756 -0.314", "H 2.589 -1.134 -1.953", "H 2.196 -0.456 0.323", "H -0.968 -1.855 -2.354", "H -1.711 -2.726 1.079", "H -1.509 -0.418 1.741", "H -3.329 -1.102 0.321", "H -0.530 1.386 -1.321", "H 0.202 2.345 0.524", "H 1.462 1.022 1.854", "H 0.036 1.104 2.408"], "saddle 3": ["Si 1.097 2.711 -0.816", "Si 0.655 0.526 0.103", "Si 0.231 -0.620 -1.901", "H 2.014 0.434 0.799", "O 0.992 -1.082 1.150", "O -0.052 -2.295 1.362", "O -2.093 -1.188 2.350", "H -0.054 3.272 -1.593", "H 2.264 2.730 -1.752", "H 1.412 3.731 0.233", "H -0.584 0.875 0.859", "H 1.476 -0.734 -2.710", "H -0.782 0.087 -2.732", "H -0.270 -2.010 -1.669", "H -2.224 -0.313 1.948", "H -0.919 -1.845 1.738", "H -2.915 -1.677 2.177", "H -0.248 -2.602 0.454"], "saddle 4": ["Si -2.374 2.071 0.400", "Si -1.097 0.100 0.381", "Si 0.199 -0.351 2.284", "H 0.023 0.437 -0.812", "O 2.204 0.058 -2.971", "O 0.877 0.209 -1.661", "O 1.254 -2.368 -0.951", "H -1.489 3.210 0.752", "H -2.974 2.293 -0.939", "H -3.451 1.944 1.416", "H -1.847 -1.082 -0.117", "H -0.694 -0.639 3.437", "H 1.033 0.838 2.586", "H 1.071 -1.524 2.026", "H 2.671 0.856 -2.671", "H 1.056 -0.747 -1.417", "H 1.768 -2.448 -0.131", "H 1.769 -2.857 -1.612"], "saddle 5": ["Si -0.485 -1.509 -0.372", "Si 1.116 0.168 0.009", "Si 2.953 -0.929 -1.130", "H 1.187 1.383 -0.932", "O -1.019 1.418 1.734", "O -0.074 1.563 0.438", "O -3.322 1.249 0.738", "H -1.754 -1.344 0.392", "H 0.064 -2.855 -0.041", "H -0.851 -1.536 -1.818", "H 1.718 0.127 1.376", "H 3.351 -2.238 -0.518", "H 2.673 -1.233 -2.569", "H 4.205 -0.106 -1.147", "H -3.427 0.345 0.393", "H -1.982 1.378 1.320", "H -3.430 1.828 -0.036", "H -0.920 2.290 2.162"]}, "notes_on_the_results": {"doubts": ["For saddle 4: Its closed shell is unstable: letting the spins polarise lowers PBE0's energy by 0.06 eV in a small basis, but the energies are the closed shell's."]}, "run_times": ["search by a learned potential (OrbMol-v2) plus a model of solvation, 4 runs (7 to 18 atoms): 17 to 1,403 s each on 16 vCPUs (AMD EPYC, Intel Xeon).", "convergence of saddles, with the descents to their ends, by B3LYP-D4 in C-PCM water, in PySCF, 5 runs (18 atoms): 576 to 1,787 s each on 4 vCPUs (AMD EPYC).", "relaxation of the lowest candidates by B3LYP-D4 in C-PCM water, in PySCF, 8 runs (3 to 18 atoms): 17 to 399 s each on 4 vCPUs (AMD EPYC).", "search by a learned potential (OrbMol-v2) plus a model of solvation (18 atoms): 285 s on 32 vCPUs (AMD EPYC).", "vibrations by B3LYP-D4 in C-PCM water, in PySCF, 9 runs (18 atoms): 162 to 265 s each on 16 vCPUs (AMD EPYC, Intel Xeon).", "def2-TZVPD single points in PySCF, in four functionals in SMD water, and in ωB97M-V also in C-PCM and a vacuum, 14 runs (3 to 18 atoms): 18 to 444 s each on 4 vCPUs (AMD EPYC, Intel Xeon).", "vibrations by B3LYP-D4 in C-PCM water, in PySCF, 5 runs (3 to 12 atoms): 7 to 205 s each on 4 vCPUs (AMD EPYC).", "search by a learned potential (OrbMol-v2) plus a model of solvation, 3 runs (3 to 7 atoms): 10 to 306 s each on 4 vCPUs (AMD EPYC)."]}